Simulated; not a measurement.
{"property": "binding of a point defect to a dislocation", "host": "C", "host_structure": "diamond-cubic", "dislocation": "Frank partial of interstitial type", "burgers_vector": "1/3⟨111⟩, 2.06 Å long", "line": "⟨110⟩", "fault_plane": "{111}", "form": "5/7 ring, with every atom fourfold (rings as seen along the line)", "defect": "Ni in place of C", "series": ["Substitutes for C, and its vacancy, at the Frank partial of interstitial type in diamond, by defect", "Ni in place of C at the dislocations of diamond, by dislocation", "Substitutional Ni at the Frank partial of interstitial type in diamond-cubic elements, by host"], "definition": "The defect's energy in the perfect crystal less that at its best place found at the core, each over the same cell without it, so that a positive value means attraction. The defect is defined by the atoms added and removed, and may take any shape. The main value has the Fermi level at the middle of each method's own gap, and on each side the charge that HSE06 makes stable there, among those found. The cores' own bands keep their filling.", "cell": "A periodic cell of 624 atoms, 10.1 Å long along the line, has two straight dislocations of opposite sign, joined by a ribbon of extrinsic stacking fault. Each lies 13 Å from the nearest other, and the cell was strained to cancel its mean stress, except along the line. One dislocation takes the defect.", "method": "Plane-wave PAW DFT in our DFT code, at 0 K, with no vibrations or spin–orbit coupling. Every run has a cutoff of 330 eV (the middle of its fade, and below the program's default for many elements) and Gaussian smearing of 0.01 eV. r²SCAN relaxed the structures, at its own lattice. The values in HSE06 and a dielectric-dependent r²SCAN hybrid (17.3% exact exchange, which is 1/ε∞ in r²SCAN) are single points on those. Each supercell's energy follows our DFT code's search for lower electronic states, magnetic ones included. The reference is a perfect supercell of 576 atoms with the same length along the line. Forces are under 0.02 eV/Å, at the k-point (¼, ¼, ¼). Charged cells have Kumagai and Oba's correction, with r²SCAN's static permittivity (a mean of 5.8), and the two cells are aligned by the potential at the atoms farthest from the cores. A charge counts only where our own test finds its carriers bound to the defect, and not spread through the cell or along a core. A carrier that only a hybrid's own relaxation would trap is missed.", "search": "At the core the learned potential PET-OMat made 65 relaxations, from unlike sites and from random leaps. At each charge of the main search another learned potential relaxed 45 starts. DFT relaxed 20 structures: the lowest of those and some sites picked for their strain or bonding, and at other charges its own lowest. The perfect crystal was searched likewise, with 7 in DFT.", "known_errors": "This kind of calculation missed its small check against measurements. In Si, r²SCAN binds neutral O 44% and neutral B 90% more strongly than measured, and neutral Au 53% more weakly, though measurements average over sites. A weaker check of sites, mostly against images of nitride alloys, passed with 9 of 10: in eight cases in GaN, AlN and diamond (four from one experiment) r²SCAN puts the solute on the observed side of the core, as its size alone would, and in GaN it picks the dislocation that gathers more Al, but not the one that gathers more Mg. Binding energies in other hosts, and the charge levels, are unchecked. In 15 repeats, a cell with 1.8 times the atoms changed r²SCAN's binding by 0.025 eV (3%) on average, and by up to 0.08 eV (20%) for a charged dopant in GaAs. In 5, a longer line changed it by 0.016 eV (1%) on average. In 29 random cases, two searches from different seeds, one twice as wide and neither with exchanges of atoms, gave main values within 0.05 eV in 25. For a vacancy and an interstitial in SiC they differed by 0.6 and 0.7 eV (19 and 66%). In 6 cases the energy at some charge differed by over 0.1 eV, so the other charges and the levels are less sure. On 67 bindings in 14 semiconductors, r²SCAN in VASP differed by 0.024 eV (2%) on average, and at most by 0.18 eV (43%), for Cu in InP. That leaves out five in which VASP ended in another spin state, and those in which it gave no value. In 58 tests of r²SCAN, PBEsol and RPBE on small cells, these settings gave forces within 0.5% of those at 600 eV with the default cores.", "charge": {"at_the_core": 0, "in_the_perfect_crystal": -1}, "binding_energy_eV": {"r²SCAN": 6.06, "HSE06": 6.17, "dielectric-dependent r²SCAN hybrid": 6.03}, "agreement": "All find attraction. They span 0.14 eV, or 2% of their mean size.", "second_code": {"about": "r²SCAN single points on the same structures and k-points, in VASP at 520 eV with its own PAW files and from the same starting moments, whose total was held during a warm-up in PBEsol, with the charge −1 on both sides.", "binding_eV": {"VASP": 5.37, "our DFT code": 5.37}}, "by_charge": {"+2": {"r²SCAN at the core": "not calculated", "r²SCAN in the perfect crystal": "4 C at 1.76 Å, 0.0 μB"}, "+1": {"r²SCAN at the core": "6 C at 1.82–2.18 Å, 1.0 μB, but not stable while the clean core is neutral, so the core itself may hold these carriers", "r²SCAN in the perfect crystal": "4 C at 1.75–1.78 Å, 1.0 μB"}, "0": {"r²SCAN at the core": "6 C at 1.80–2.21 Å, 0.0 μB", "r²SCAN in the perfect crystal": "4 C at 1.76–1.77 Å, 2.0 μB", "binding_eV": {"r²SCAN": 5.97, "HSE06": 6.22}}, "−1": {"r²SCAN at the core": "6 C at 1.83–2.26 Å, 1.0 μB", "r²SCAN in the perfect crystal": "4 C at 1.76–1.77 Å, 3.0 μB", "binding_eV": {"r²SCAN": 5.37, "HSE06": 5.21}}, "−2": {"r²SCAN at the core": "5 C at 1.69–1.94 Å, 0.0 μB", "r²SCAN in the perfect crystal": "4 C at 1.76–1.77 Å, 2.0 μB", "binding_eV": {"r²SCAN": 6.66, "HSE06": 6.22}}, "−3": {"r²SCAN at the core": "5 C at 1.73–1.94 Å, 1.0 μB, but not stable while the clean core is neutral, so the core itself may hold these carriers", "r²SCAN in the perfect crystal": "not calculated"}}, "charge_levels": {"about": "Transitions between the charges that count, in eV above the perfect crystal's valence edge, so with no shallow, hydrogen-like ones. HSE06 has only the charges that r²SCAN makes stable, or nearly so, in or near its gap, at the core or in the crystal. The core's are given only within the window in which the clean core stays neutral, as judged by the clean array's bands and by opening a bond to trap two carriers. Here it's narrowed by a deeper trap, which separate runs found by relaxing a guest's charged form without the guest.", "r²SCAN": {"crystal's_gap": 4.38, "in_the_perfect_crystal": {"+2/+1": 0.06, "+1/0": 1.11, "0/−1": 2.28, "−1/−2": 4.24}, "window": [0.14, 3.3], "at_the_core": {"0/−1": 2.88, "−1/−2": 2.95}, "binding_eV_with_the_Fermi_level_at_the_window's_ends": [5.0, 5.72]}, "HSE06": {"crystal's_gap": 5.29, "in_the_perfect_crystal": {"+2/+1": 0.22, "+1/0": 1.37, "0/−1": 2.6, "−1/−2": 4.7}, "window": [0.15, 3.95], "at_the_core": {"0/−1": 3.61, "−1/−2": 3.69}, "binding_eV_with_the_Fermi_level_at_the_window's_ends": [4.93, 5.47]}}, "by_place": {"about": "r²SCAN's binding at each unlike place that it relaxed, with the charge 0 there and in the perfect crystal.", "columns": ["x from the core's middle (Å)", "y", "the clean site's volume (% over the crystal's)", "nearest atoms", "binding (eV)"], "rows": [[-0.8, -0.8, 9.3, "6 C at 1.80–2.21 Å, with 0 μB, for 2 in the crystal", 5.97], [-1.3, 0.1, 11.5, "5 C at 1.81–2.01 Å, with 0 μB, for 2 in the crystal", 5.35], [-1.3, 1.4, 18.4, "4 C at 1.84–1.88 Å, with 0 μB, for 2 in the crystal", 5.06], [-0.7, -0.8, 9.3, "6 C at 1.79–2.17 Å", 4.51], [4.9, -7.3, 0.1, "4 C at 1.75–1.77 Å", 0.36, "between the dislocations"], [2.1, -1.3, -14.4, "6 C at 1.71–2.13 Å, with 0 μB, for 2 in the crystal", -0.49]]}, "structures_in_r²SCAN": {"about": "Of the main states. Atoms are given in Å from the guest, with z along the line, and at the core y normal to {111}. The crystal's nearest neighbours are 1.54 Å apart. A Löwdin charge depends on its basis, and suits only a comparison of the two places.", "clean_core": {"period_ang": 2.52, "in_5.03_ang_of_line": {"rings_of_3_4_5_or_7_atoms": {"5": 4, "7": 6}, "atoms_without_their_four_usual_neighbours": {}}, "shortest_and_longest_bonds_ang": {"C–C": [1.44, 1.8]}, "least_and_greatest_bond_angle_deg": [94, 130]}, "at_the_core": {"ang_from_the_core's_middle": 1.1, "side": "away from the extra half-plane (stretched)", "clean_site's_Voronoi_volume_percent_over_the_crystal's": 9.3, "clean_site's_neighbours": {"C": 4}, "electron's_potential_energy_at_the_clean_site_over_the_far_atoms'_eV": -0.2, "nearest_atoms": "6 C at 1.80–2.21 Å", "ang_off_its_site": 0.27, "host_atoms_that_moved_over_0.3_bonds": 2, "Lowdin_charge_e": 0.9, "moment_added_to_the_cell_muB": 0.0, "atoms": ["Ni 0.00 0.00 0.00", "C 1.40 0.60 0.96", "C -0.70 0.77 1.48", "C 0.10 -0.25 -1.81", "C 0.01 -1.85 -0.07", "C 1.35 0.45 -1.62", "C 1.71 1.37 -0.27", "C -0.93 0.78 -2.00", "C -2.20 0.18 1.22", "C -1.52 -2.07 -0.08", "C 2.42 -0.58 1.02", "C 0.69 -2.32 1.19", "C -2.30 0.19 -1.44"]}, "in_the_perfect_crystal": {"nearest_atoms": "4 C at 1.76–1.77 Å", "ang_off_its_site": 0.0, "host_atoms_that_moved_over_0.3_bonds": 0, "Lowdin_charge_e": 1.03, "moment_added_to_the_cell_muB": 3.0, "guest's_Hirshfeld_moment_muB": 1.34, "charge_correction_eV": 0.2, "atoms": ["Ni 0.00 0.00 0.00", "C 0.84 -0.59 -1.44", "C 0.84 -0.59 1.44", "C 0.00 1.77 0.00", "C -1.66 -0.59 0.00", "C 0.02 -0.01 2.55", "C 0.02 -0.01 -2.55", "C -2.22 -0.01 1.26", "C -0.73 2.10 1.26", "C -2.22 -0.01 -1.26", "C -0.73 2.10 -1.26", "C 1.46 2.10 0.00", "C -1.49 -2.08 0.00", "C 2.21 -0.01 -1.29", "C 2.21 -0.01 1.29", "C 0.75 -2.08 -1.29", "C 0.75 -2.08 1.29"]}}, "run_times": ["r²SCAN relaxation of the host alone in the dipole's cell, with a search for lower electronic states, in our DFT code (624 atoms): 456 s on 8 vCPUs (AMD EPYC).", "a search of a defect's sites and shapes, with the learned potential PET-OMat, 2 runs (576 to 624 atoms): 293 to 550 s each on 16 vCPUs (AMD EPYC).", "r²SCAN relaxation of the defect in the dipole's cell, with a search for lower electronic states, in our DFT code, 20 runs (624 atoms): 24 to 42 s each on one H100.", "relaxations with a learned potential, and not DFT, 11 runs (576 to 624 atoms): 6 to 23 s each on one shared H100.", "r²SCAN relaxation of the host after the guest has left, in the dipole's cell, with a search for lower electronic states, in our DFT code, 7 runs (624 atoms): 15 to 23 s each on one H100.", "HSE06 single point of the defect in the dipole's cell, with a search for lower electronic states, in our DFT code, 5 runs (624 atoms): 30 to 81 s each on one H100.", "HSE06 single point of the host alone in the dipole's cell, with a search for lower electronic states, in our DFT code (624 atoms): 30 s on one H200.", "r²SCAN relaxation of carriers that the clean core traps, in the dipole's cell, with a search for lower electronic states, in our DFT code, 2 runs (624 atoms): 412 to 2,054 s each on 8 vCPUs (AMD EPYC).", "dielectric-dependent r²SCAN hybrid single point of the defect in the dipole's cell, with a search for lower electronic states, in our DFT code (624 atoms): 54 s on one H100.", "dielectric-dependent r²SCAN hybrid single point of the host alone in the dipole's cell, with a search for lower electronic states, in our DFT code (624 atoms): 30 s on one H200.", "r²SCAN relaxation of the host alone in the perfect supercell, with a search for lower electronic states, in our DFT code (576 atoms): 261 s on 8 vCPUs (AMD EPYC).", "r²SCAN relaxation of the defect in the perfect supercell, with a search for lower electronic states, in our DFT code, 7 runs (576 atoms): 22 to 50 s each on one H100.", "HSE06 single point of the defect in the perfect supercell, with a search for lower electronic states, in our DFT code, 5 runs (576 atoms): 31 to 91 s each on one H100.", "HSE06 single point of the host alone in the perfect supercell, with a search for lower electronic states, in our DFT code (576 atoms): 25 s on one H200.", "dielectric-dependent r²SCAN hybrid single point of the defect in the perfect supercell, with a search for lower electronic states, in our DFT code (576 atoms): 45 s on one H100.", "dielectric-dependent r²SCAN hybrid single point of the host alone in the perfect supercell, with a search for lower electronic states, in our DFT code (576 atoms): 42 s on one H200."]}